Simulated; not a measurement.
{"fragment": "Ni(CH2CHCH2)Cp", "formula": "NiC8H10", "covered_by": "C2H5*, 4 in the cell, or 4.3 a nm²", "abbreviations": {"Cp": "cyclopentadienyl, C5H5"}, "face": "NiAl(110)", "about": "Part of a network of reactions for the thermal atomic layer deposition of NiAl on itself. The slab was cut from the crystal at rev-vdW-DF2's lattice (a = 2.881 Å), and is 6.2 Å thick, with its lowest 50% of atoms held and Al and Ni outermost. In rev-vdW-DF2 it had the lowest surface energy of 8 endings of 5 low-index faces that aren't polar, each in its smallest cell, at chemical potentials midway between those of the film's equilibria with its two neighbouring solids. In rev-vdW-DF2's tests of this slab with Cl, CO and an adatom, a finer k-mesh than the energies' moved an energy of adsorption by up to 0.02 eV (1.2%), a wider cell (where the site was the same) by 0.01 eV (1.1%), and more held layers by 0.04 eV (2.9%), where the percentages are of those energies' mean size.", "method": "Plane-wave PAW DFT in our DFT code. rev-vdW-DF2 made the structures and vibrations, from starts that learned potentials proposed, and r²SCAN+rVV10, optB88-vdW and RPBE are single points on those structures. optB88-vdW is close kin to rev-vdW-DF2, so their agreement shows little. RPBE has no dispersion, so it binds large fragments too weakly, to the slab and to each other. A star marks what is adsorbed. Energies are electronic, with no zero-point energy unless they say so. PET-MAD ran with D3 dispersion. The slab is Al32Ni32, with its lowest 32 atoms held, in a cell of 0.94 nm² by 27.5 Å, with a dipole correction. Its k-mesh is 2×2 shifted for structures and 3×3 for energies, which are extrapolated from a Gaussian smearing of 0.2 eV. Each energy had a search for lower electronic states. rev-vdW-DF2's also tested for a magnet, and the other methods have spin only where it found one. In a bond or a structure the slab's atoms are marked (s) and the layer's (l), and z is from the slab's highest atom under the layer alone. Atoms count as bonded within 1.22 times the sum of their covalent radii plus 0.1 Å, and hollows of different stacking aren't told apart. Wavenumbers are with the slab held still, so by the reduced mass the stretch of a bond to one of its atoms is too low, by up to about half where that atom is much the lighter. The layer is held still too, so the stretch of a heavy atom's bond to one of its light atoms can be several times too low. The layer's copies are spectators, and whatever the equation names is added to them. Every structure has that same count, which stay whole on the slab but are arranged anew, and its energy is taken against the layer alone, as its own search arranged it, which needn't be the lowest way. What is added can squeeze the spectators into the rest of a small cell, which can cost more than on a wide face at this coverage. Only a metal atom that is added, bare or in a complex, may bond to spectators, and not if one of its ligands is their like. Any other bond to one counts as another species, and so as another step. Whether such a layer would form, or last at a process's temperature, isn't tested here.", "the_layer_alone_in_rev-vdW-DF2": {"copies_by_their_bonds": {"C to 1 Al": 4}}, "known_errors": ["Against 9 binding energies of H, O and small molecules on Ru, Rh and Ir, derived from measurements, the mean absolute error was 0.33 eV (29% of the mean size) in rev-vdW-DF2, 0.49 (43%) in r²SCAN+rVV10, 0.33 (29%) in optB88-vdW and 0.29 (25%) in RPBE. In rev-vdW-DF2, all of them were too strong. RPBE's error is mostly that of NH₃ and two alkanes, which it binds too weakly or not at all. In rev-vdW-DF2, 7 differences between them of over 0.2 eV (0.61 on average) were 25% off, and 100% had the right sign. So rev-vdW-DF2 missed our pass mark (0.2 eV and 25%, with differences under 50% off and 85% right in sign). Trends between faces are barely tested. No measured case had a halogen, a precursor or a large ligand, or was on Mo or a compound.", "In all 26 whole reactions that were checked against tabulated enthalpies (of metal halides, carbonyls and RuO₄), all four methods put the way from the gaseous precursor to the film too far uphill, by a mean 1.6 to 1.9 eV a molecule (47% to 57% of the mean size). Their spread doesn't show this error, and how it's shared among the steps is unknown.", "That check is of clean faces. Among spectators only two values were checked, water's binding among O on Ru and CO's barrier to burning among O on Rh (with 0.44 of a layer, against the measured 0.5), and the mean absolute error was 0.18 eV (20% of the mean size) in rev-vdW-DF2, 0.33 (37%) in r²SCAN+rVV10, 0.18 (21%) in optB88-vdW and 0.27 (30%) in RPBE. These are too few for a pass.", "A lower arrangement may exist. A fragment that is no step's reactant has seldom had such a start.", "Of 161 random states and tops on covered faces, a search twice as long from another seed found one lower by over 0.1 eV for 29 (18%), by 1.12 eV at most, and only a higher one for 25. It found one for 1 of the 2 that had none.", "In 14 random cases with no spin in the narrower cells, VASP's r²SCAN+rVV10 gave the saddles' heights over their two ends within 0.008 eV of this program's on average (1.0% of their mean size), and 0.04 eV at worst."], "search": "The learned potential PET-MAD relaxed 56 starts, and then 32 changes to the lowest. The starts brought the free molecule down onto the layer or into a hole in it, or took its poses from the clean face, so a lower form may lie behind a barrier. Another learned potential relaxed the lowest again. DFT relaxed 5 of the proposed structures.", "reaction": "Ni(CH2CHCH2)Cp(g) → Ni(CH2CHCH2)(Cp)*", "its_energy_eV": {"covered": {"rev-vdW-DF2": -0.38, "r²SCAN+rVV10": -0.66, "optB88-vdW": -0.44, "RPBE": 1.08, "range": "1.74 eV, 272% of their mean size (0.28 eV without RPBE)", "signs": "differ, but only by RPBE's"}, "clean": {"rev-vdW-DF2": -0.6, "r²SCAN+rVV10": -0.67, "optB88-vdW": -0.69, "RPBE": 0.18}}, "rise_from_the_clean_face_eV": {"rev-vdW-DF2": 0.22, "r²SCAN+rVV10": 0.01, "optB88-vdW": 0.25, "RPBE": 0.91, "range": "0.90 eV, 259% of their mean size (0.24 eV without RPBE)", "signs": "too near zero to tell"}, "in_rev-vdW-DF2": {"bonded": "no bond to the slab", "bonded_on_the_clean_face": "no bond to the slab", "bonds_to_the_slab_Å": "none, and the nearest contact is 2.94 Å", "own_bonds_Å": {"Ni1–C2": 2.0, "Ni1–C5": 1.92, "C2–C5": 1.42, "Ni1–C7": 1.99, "C5–C7": 1.42, "Ni1–C10": 2.16, "Ni1–C12": 2.08, "C10–C12": 1.43, "Ni1–C14": 2.1, "C12–C14": 1.44, "Ni1–C16": 2.08, "C14–C16": 1.42, "Ni1–C18": 2.1, "C10–C18": 1.42, "C16–C18": 1.45}, "bader_charge_e": 0.01, "bader_charges_e": {"Ni1": 0.56, "C2": -0.13, "C5": -0.08, "C7": -0.13, "C10": -0.13, "C12": -0.12, "C14": -0.11, "C16": -0.11, "C18": -0.13}, "work_function_eV": {"the_layer_alone": 4.59, "with_it": 3.93}, "wavenumbers_cm-1": "23 32 40 41 45 57 61 138 151 277 302 340 371 416 460 569 571 583 708 744 761 777 815 818 822 868 874 892 898 899 922 975 1001 1003 1035 1038 1104 1169 1205 1236 1324 1331 1370 1387 1417 1454 1464 3014 3017 3048 3098 3103 3105 3114 3124 3132 3146", "to_the_nearest_spectators_Å": ["H11–H(l) 2.36", "H19–H(l) 2.47", "H13–H(l) 2.74"], "structure_Å": "Ni1 0.00 0.00 4.93; C2 0.22 1.25 6.48; H3 0.43 0.62 7.35; H4 0.87 2.11 6.36; C5 -1.08 1.26 5.91; H6 -1.44 2.12 5.33; C7 -1.76 0.01 5.88; H8 -2.67 -0.10 5.29; H9 -1.66 -0.68 6.72; C10 0.68 0.26 2.90; H11 0.52 1.16 2.31; C12 1.76 0.03 3.81; H13 2.59 0.71 3.99; C14 1.59 -1.27 4.42; H15 2.27 -1.74 5.12; C16 0.36 -1.80 3.95; H17 -0.08 -2.75 4.21; C18 -0.21 -0.84 3.02; H19 -1.16 -0.96 2.49; H(l) 0.26 3.38 3.04; H(l) -2.77 0.92 2.41; H(l) 2.77 3.05 2.58"}, "run_times": ["a search for a fragment's layers with the learned potential PET-MAD (148 atoms): 3,799 s on 16 vCPUs (AMD EPYC).", "anneals by molecular dynamics, and relaxations with a learned potential, and not DFT (92 atoms): 138 s on one shared H100.", "relaxations with a learned potential, and not DFT, 2 runs (92 to 111 atoms): 2 to 3 s each on one shared H100.", "rev-vdW-DF2 relaxation of a slab in our DFT code, 10 runs (92 to 111 atoms): 101 to 980 s each on 16 vCPUs (AMD EPYC, Intel Xeon).", "rev-vdW-DF2 single point on a slab in our DFT code, with a search for lower electronic states, 4 runs (92 to 111 atoms): 41 to 457 s each on 16 vCPUs (AMD EPYC, Intel Xeon).", "a search for a fragment's poses with the learned potential PET-MAD (83 atoms): 592 s on 16 vCPUs (AMD EPYC).", "a search for a fragment's poses among spectators with the learned potential PET-MAD (111 atoms): 492 s on 16 vCPUs (AMD EPYC).", "r²SCAN+rVV10 single point on a slab in our DFT code, with a search for lower electronic states, 2 runs (92 to 111 atoms): 189 to 318 s each on 16 vCPUs (AMD EPYC, Intel Xeon).", "optB88-vdW single point on a slab in our DFT code, with a search for lower electronic states, 2 runs (92 to 111 atoms): 46 s each on 16 vCPUs (AMD EPYC).", "RPBE single point on a slab in our DFT code, with a search for lower electronic states, 2 runs (92 to 111 atoms): 35 to 54 s each on 16 vCPUs (AMD EPYC).", "rev-vdW-DF2 force constants of an adsorbate by finite differences in our DFT code, 4 runs (111 atoms): 658 to 754 s each on 16 vCPUs (Intel Xeon)."]}